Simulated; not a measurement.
{"formula": "Cs3KS4", "space_group": "Immm", "property": "effective masses", "method": {"name": "r²SCAN+rVV10 without spin–orbit coupling or phonons, as the bare bands' conductivity masses, averaged over each edge's carriers at 300 K", "program": "The DFT code and BoltzTraP2 26.3.1", "known_error": "In our tests against HSE06 with spin–orbit coupling, r²SCAN's mean masses were 8% off for the electrons of 12 semiconductors and 13% off for the holes of nine, which were mostly too light."}, "notes": ["A carrier's mass is the harmonic mean over directions.", "The distance to the next band is the least at one k-point, among the states within 0.1 eV of the edge.", "Values are capped at 50 mₑ. A heavier mass is only rough, and the interpolation's noise can make it far too light.", "Coordinates of k are in the reciprocal axes of the conventional cell.", "The remaining notes are on the crystal's structure and ground state.", "The gap in r²SCAN+rVV10 is typically 20 to 30% too narrow, by our tests."], "structure": {"cell": {"a": 5.083, "b": 6.14, "c": 18.793}, "sites": [["Cs", "2a", 0, 0, 0], ["Cs", "4j", 0.5, 0, 0.298], ["K", "2c", 0.5, 0.5, 0], ["S", "8l", 0, 0.3281, 0.3774]], "relaxed_in": "r²SCAN+rVV10", "starting_structure": "a calculated one from the Alexandria database"}, "values": {"electron_mass_mₑ": 0.69, "electron_masses_by_direction_mₑ": {"along b": 0.29, "along a": 1.2, "along c": "over 50"}, "electron_density_of_states_mass_mₑ": 1.8, "effective_density_of_conduction_states_at_300_K_per_cm3": 6e+19, "conduction_bottom_at": "near k = (0, 0.5, 0)", "distance_to_the_next_conduction_band_eV": 0.44, "hole_mass_mₑ": 2.9, "hole_masses_by_direction_mₑ": {"along b": 2.2, "along c": 3.1, "along a": 3.9}, "hole_density_of_states_mass_mₑ": 3.8, "effective_density_of_valence_states_at_300_K_per_cm3": 1.9e+20, "valence_top_at": "near k = (0.2, 0, 0)", "distance_to_the_next_valence_band_eV": 0.04}, "ground_state": {"method": "r²SCAN+rVV10", "program": "dft", "energy_above_hull_meV_per_atom": 59, "magnetic_order": "none"}, "notes_on_the_results": {"notes": ["Electrons, whose edge lies at a point near k = (0, 0.5, 0): 0.29 mₑ along b, 1.21 along a and 160 along c, with a harmonic mean of 0.69. Their density-of-states mass, with all bands and valleys, is 1.79 mₑ. At the edge's own wavevector, the next band lies 0.48 eV higher. Among the states within 0.1 eV of the edge, that vertical distance falls to about 0.44 eV."]}, "run_times": {"this_property": ["r²SCAN+rVV10 single point with band energies, 2 runs (8 atoms, 36 k-points): 5 s (bands at 1 k-point) and 12 s (bands at 48 k-points) on 4 vCPUs (Intel Xeon).", "r²SCAN+rVV10 single point with band energies, 5 runs (8 atoms, 36 k-points): from 10 s (bands at 282 k-points) to 19 s (bands at 320 k-points) on 16 vCPUs (Intel Xeon), summing to 69 s.", "BoltzTraP2, band interpolation and Boltzmann transport (8 atoms, 6 bands, 805 irreducible k-points): 29 s on 4 vCPUs (AMD EPYC).", "Together these used 21 vCPU-minutes."]}}